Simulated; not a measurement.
{"step": "CH2CCHC* → CHCCHC* + H*", "face": "θ-CuAl₂(101)", "about": "Part of a network of reactions for the thermal atomic layer deposition of CuAl2 on itself. The slab was cut from the crystal at rev-vdW-DF2's lattice (a = 6.044, c = 4.870 Å), and is 6.3 Å thick, with its lowest 42% of atoms held and Al and Cu outermost. In rev-vdW-DF2 its surface energy is 20% above that of the lowest face that was tried, (001), at chemical potentials midway between those of the film's equilibria with its two neighbouring solids. In rev-vdW-DF2's tests of this slab with Cl, CO and an adatom, a finer k-mesh than the energies' moved an energy of adsorption by up to 0.03 eV (2.5%), a wider cell (where the site was the same) by 0.01 eV (1.1%), and more held layers by 0.11 eV (10.4%), where the percentages are of those energies' mean size. By rev-vdW-DF2's static energies this ending would take up more Al even at the film's Al-poor limit, so a lone fragment here binds to a face that would probably be partly covered. The film is taken to be this form of the crystal, though it may grow in another, or be amorphous.", "method": "Plane-wave PAW DFT in our DFT code. rev-vdW-DF2 made the structures and vibrations, from starts that learned potentials proposed, and r²SCAN+rVV10, optB88-vdW and RPBE are single points on those structures. optB88-vdW is close kin to rev-vdW-DF2, so their agreement shows little, and RPBE has no dispersion, so it binds large fragments too weakly. A star marks what is adsorbed. Each fragment is alone in its cell on a clean face, where a film that grows is crowded and rough. Energies are electronic, with no zero-point energy unless they say so. The slab is Al48Cu24, with its lowest 30 atoms held, in a cell of 1.41 nm² by 22.5 Å, with a dipole correction. Its k-mesh is 2×2 shifted for structures and 3×3 shifted for energies, which are extrapolated from a Gaussian smearing of 0.2 eV. Each energy had a search for lower electronic states. rev-vdW-DF2's also tested for a magnet, and the other methods have spin only where it found one. Wavenumbers are with the slab held still, so by the reduced mass the stretch of a bond to one of its atoms is too low, by up to about half where that atom is much the lighter. Reactants and products are each at their lowest found, and apart, from runs that aren't among those timed here. Atoms count as bonded within 1.22 times the sum of their covalent radii plus 0.1 Å, and hollows of different stacking aren't told apart.", "search": "The learned potential PET-MAD began 18 scans and 40 guesses with the bonds half made, and refined the lowest, which it also tried at 24 other places. Another learned potential climbed from 32 copies of the lowest tops. DFT tried 3 of the lowest paths, and a lower one may exist. Moves between sites and conformers are taken to be faster than the step. One calculator jumped between all these structures, which is the likely cause of any warning on its trajectory's energy.", "known_errors": ["Against 15 barriers of small molecules on Ru, Rh, Ir and NiAl, derived from measurements (three are those of functionals that match molecular beams, one of them RPBE), the mean absolute error was 0.41 eV (46% of the mean size) in rev-vdW-DF2, 0.50 (55%) in r²SCAN+rVV10, 0.35 (39%) in optB88-vdW and 0.16 (18%) in RPBE. On average rev-vdW-DF2 put the 7 from the gas 0.56 eV (77%) too low, the 5 splittings on the surface 0.29 eV (31%) too low and the 3 recombinations 0.28 eV (22%) too high. In rev-vdW-DF2, 29 differences between them of over 0.2 eV (0.87 on average) were 58% off, and 86% had the right sign. So rev-vdW-DF2 missed our pass mark (0.2 eV and 25%, with differences under 50% off and 85% right in sign). RPBE met it. Trends between faces are barely tested. No measured case had a halogen, a precursor or a large ligand, or was on Mo or a silicide.", "A random 162 steps were searched again on PET-MAD alone, about three times as hard and from another seed. In rev-vdW-DF2 its top was over 0.1 eV lower (about 14% of a typical barrier) in 24, and that much higher in 11. Only 10 of the lower ones were converged saddles that lead to the products, and those were at most 0.5 eV lower.", "As a test of the program alone, VASP made r²SCAN+rVV10 single points on the same structures for 1099 steps of smaller fragments without spin. Its barriers differed from our DFT code's by a mean 0.004 eV (0.6% of their mean size), and by at most 0.03."], "outcome": "The top is a saddle that was converged on DFT's forces, with a negative curvature along its mode. DFT relaxations from its two sides gave the structures before and after it. Those could stop at 0.05 eV/Å, so either may be a shelf and no true minimum.", "top_above_the_reactants_eV": {"rev-vdW-DF2": 1.52, "r²SCAN+rVV10": 1.56, "optB88-vdW": 1.57, "RPBE": 1.68, "range": "0.16 eV, 10% of their mean size (0.05 eV without RPBE)"}, "reaction_energy_eV": {"rev-vdW-DF2": 0.65, "r²SCAN+rVV10": 0.6, "optB88-vdW": 0.66, "RPBE": 0.78, "range": "0.18 eV, 27% of their mean size (0.06 eV without RPBE)", "signs": "agree"}, "rates": {"about": "By transition-state theory, at kT/h over the highest in free energy of the top and the two sides, with no tunnelling, diffusion or count of equivalent paths. Where two fragments meet, a constant is per site, and is to be multiplied by both coverages. The adsorbate's atoms vibrate harmonically on a rigid slab, with imaginary modes and those under 50 cm⁻¹ raised to that, which understates the entropy of what is loosely bound.", "°C": [200, 300, 400], "forward": {"rev-vdW-DF2_zero_point_change_to_the_top_eV": -0.17, "rev-vdW-DF2_prefactor_over_the_top_at_300_°C_per_s": "4.3e+12", "log10_rate_constant_per_s": {"rev-vdW-DF2": [-1.8, 0.8, 2.6], "r²SCAN+rVV10": [-2.2, 0.4, 2.3], "optB88-vdW": [-2.3, 0.4, 2.2], "RPBE": [-3.5, -0.7, 1.4], "range": [1.7, 1.5, 1.2], "range_without_RPBE": [0.5, 0.4, 0.4]}}, "backward": {"rev-vdW-DF2_zero_point_change_to_the_top_eV": -0.01, "rev-vdW-DF2_prefactor_over_the_top_at_300_°C_per_s": "7.7e+12", "log10_rate_constant_per_s": {"rev-vdW-DF2": [3.6, 5.3, 6.4], "r²SCAN+rVV10": [2.7, 4.5, 5.8], "optB88-vdW": [3.3, 5.0, 6.2], "RPBE": [3.3, 5.0, 6.2], "range": [0.9, 0.8, 0.6], "range_without_RPBE": [0.9, 0.8, 0.6]}}}, "in_rev-vdW-DF2": {"apart": {"CH2CCHC*": "C to 3 Al; C to 1 Al and 1 Cu; C to 1 Cu", "CHCCHC*": "C to 4 Al; C to 1 Al; C to 1 Al and 1 Cu (×2)", "H*": "H to 1 Al and 1 Cu"}, "along_the_path": {"before": {"eV_against_the_top_on_the_structures_mesh": -1.21, "parting_C5–H6_Å": 1.1, "bonded": "C to 3 Al; C to 1 Cu; C to 1 Al and 1 Cu; C to 1 Al"}, "top": {"eV_against_the_top_on_the_structures_mesh": 0.0, "parting_C5–H6_Å": 1.69, "bonded": "C to 3 Al; C to 1 Al and 1 Cu (×2); H to 1 Cu"}, "after": {"eV_against_the_top_on_the_structures_mesh": -0.5, "parting_C5–H6_Å": 2.7, "bonded": "C to 3 Al; C to 1 Al and 1 Cu (×2); H to 1 Al and 1 Cu"}}, "at_the_top": {"bonds_to_the_slab_Å": {"C1–Al(s)": [1.98, 2.06, 2.07], "C4–Al(s)": [2.0], "C4–Cu(s)": [2.04], "C5–Al(s)": [2.0], "C5–Cu(s)": [2.1], "H6–Cu(s)": [1.57]}, "own_bonds_Å": {"C1–C2": 1.45, "C2–H3": 1.11, "C2–C4": 1.44, "C4–C5": 1.47, "C5–H7": 1.1}, "bader_charge_e": -3.49, "bader_charges_e": {"C1": -1.81, "C2": -0.1, "H3": 0.03, "C4": -0.76, "C5": -0.75, "H6": -0.15, "H7": 0.06}, "work_function_eV": {"clean": 4.6, "with_it": 4.34}, "d_band_centre_of_the_bonded_atoms_when_clean_eV": -3.3, "largest_move_of_a_slab_atom_Å": 0.83, "wavenumbers_cm-1": "955i 232 281 332 350 396 430 448 529 570 659 796 953 1010 1062 1100 1177 1266 1637 2917 2980", "structure_Å": "C1 0.00 0.00 0.06; C2 1.13 -0.20 0.95; H3 1.21 0.35 1.90; C4 2.12 -1.21 0.67; C5 3.46 -1.22 1.26; H6 4.26 0.25 1.02; H7 3.59 -0.99 2.33; Al(s) 0.84 -0.07 -1.82; Al(s) -1.14 1.58 -0.27; Al(s) -1.15 -1.71 -0.10; Al(s) 1.87 -2.71 -0.64; Cu(s) 3.21 0.31 -0.15; Al(s) 4.69 -2.31 0.12"}}, "notes_on_the_results": {"doubts": ["The top moves an atom of the slab by 0.83 Å, so it doesn't simply lie on the face as that was cut."]}, "run_times": ["a search for a fragment's poses with the learned potential PET-MAD (79 atoms): 491 s on 16 vCPUs (AMD EPYC).", "a search for a step's saddles with the learned potential PET-MAD (79 atoms): 1,964 s on 16 vCPUs (Intel Xeon).", "rev-vdW-DF2 search for a saddle and its ends in our DFT code, with the learned potential PET-MAD choosing the steps (79 atoms): 587 s on 16 vCPUs (AMD EPYC).", "rev-vdW-DF2 relaxation of a slab in our DFT code (72 atoms): 53 s on 16 vCPUs (Intel Xeon).", "rev-vdW-DF2 single point on a slab in our DFT code, with a search for lower electronic states, 3 runs (72 to 79 atoms): 18 to 276 s each on 16 vCPUs (AMD EPYC, Intel Xeon).", "r²SCAN+rVV10 single point on a slab in our DFT code, with a search for lower electronic states, 2 runs (72 to 79 atoms): 152 to 370 s each on 16 vCPUs (Intel Xeon).", "optB88-vdW single point on a slab in our DFT code, with a search for lower electronic states, 2 runs (72 to 79 atoms): 28 to 47 s each on 16 vCPUs (AMD EPYC).", "RPBE single point on a slab in our DFT code, with a search for lower electronic states, 2 runs (72 to 79 atoms): 21 to 35 s each on 16 vCPUs (AMD EPYC).", "searches for saddles and their ends with a learned potential, and not DFT (79 atoms): 33 s on one shared H100.", "rev-vdW-DF2 force constants of an adsorbate by finite differences in our DFT code, 2 runs (79 atoms): 180 to 288 s each on 16 vCPUs (AMD EPYC)."]}